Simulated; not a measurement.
{"material": "amorphous As₂₅Te₅₇Se₁₈", "nominal_atomic_percent": {"As": 25.0, "Se": 18.0, "Te": 57.0}, "how_its_cells_were_made": "A learned potential (a NEP) cooled 6 melts of about 100 atoms (starting temperature 1200 K) at 0.7 K/ps, under 0.3 GPa, and another, PET-MAD, annealed them. VASP, in r²SCAN+rVV10 without spin, then relaxed each glass's atoms and volume at 0 K. The melts were cooled under a load, which was chosen to bring six trial glasses near their measured densities. So fast a quench leaves more disorder than a real glass has, and the composition may really crystallise or unmix.", "cells": 6, "density": {"method": "The volume that VASP's r²SCAN+rVV10 gave after the learned potential's quench.", "known_error": "It was about 4% under the measured density in 32 chalcogenide glasses and films.", "g_per_cm3": 5.3}, "thermal_conductivity": {"method": "Calculated by the harmonic theory of Allen and Feldman, in r²SCAN+rVV10 without spin, by our plane-wave PAW DFT code. That relaxed each cell's atoms again at its volume, to 0.003 eV/Å, and found its force constants by perturbation theory, at 300 eV and Γ. They were interpolated to 4×4×4 wavevectors. The long-ranged forces of the Born charges are left out in every cell, where the filled and empty levels at that k-point, which may be a defect's, lie within 0.5 eV, and the levels there are smeared by 0.05 eV. A mode's diffusivity sums its couplings to the others by the heat flux, and we gave that sum's delta function a Gaussian's standard deviation of 0.28 to 0.3 meV, which is four spacings of the lower half of the modes. The modes have Bose–Einstein statistics, and the structure is frozen at every temperature. Anharmonicity, the long free paths of sound waves, any electrons' heat and a film's interfaces are left out.", "known_error": "It usually reads low, and it failed its check on changes. For about 35 chalcogenide glasses and films at room temperature, it gave a median of about 0.75 of the measured value, and 0.6 to 1.15 for eight in ten. Most bulk selenides read about 0.7, as did Ge₂Sb₂Te₅, the best-measured film, while one laboratory's films and two Te-rich glasses mostly read high. It followed the changes among bulk Ge–Ga–Se glasses, but among like tellurides it did worse than assuming none. Other temperatures are unchecked, and many such glasses soften or crystallise below 600 K.", "numerical_tests": "In tests on about ten chalcogenide cells, another k-point moved the value at 300 K by up to 4%, and the recommended 500 eV by about 1% at most. Leaving out the Born charges' forces lowered it by 2 to 6%. VASP's force constants, with our own sum, gave 7% more in one cell. Twice the atoms moved GeSe₂'s by −1 ± 3%.", "cautions": ["Some of these results are doubtful; see the notes after them."], "at_300_k_w_per_m_k": 0.131, "its_standard_error_over_the_cells": 0.003, "by_cell_at_300_k_w_per_m_k": {"1": 0.125, "2": 0.135, "3": 0.138, "4": 0.125, "5": 0.126, "6": 0.137}, "thermal_diffusivity_at_300_k_mm2_per_s": 0.108, "by_temperature_w_per_m_k": {"100 K": 0.124, "150 K": 0.128, "200 K": 0.13, "250 K": 0.131, "300 K": 0.131, "400 K": 0.131, "500 K": 0.132, "600 K": 0.132}, "notes_on_the_results": {"cautions": ["In cell 3, some interpolated modes away from Γ are imaginary, and are left out.", "Cell 2: It had an imaginary mode of 10.2 cm⁻¹ at Γ, and was pushed along that and relaxed again."]}}, "minimum_thermal_conductivity": {"method": "Cahill and Pohl's formula, for comparison, with the speeds of sound from Voigt's averages of VASP's r²SCAN+rVV10 elastic constants. For those a learned potential proposed how the ions follow a strain.", "known_error": "It reads high. For about 35 chalcogenides, the value at 300 K was a median 1.3 times the measured one, and 1.1 to 2.1 for eight in ten. Such cells' Young's moduli average about 14% under the measured ones, so the speeds are probably a little low.", "longitudinal_and_transverse_speeds_km_per_s": [2.12, 1.11], "at_300_k_w_per_m_k": 0.23, "at_high_temperature_w_per_m_k": 0.23}, "thermodynamics": {"method": "Our harmonic sums over the same r²SCAN+rVV10 modes of our DFT code, at constant volume.", "known_error": "They weren't checked against measurements. They leave out anharmonicity, expansion, the glass transition and the configurational entropy.", "heat_capacity_j_per_g_k": {"100 K": 0.187, "150 K": 0.211, "200 K": 0.221, "250 K": 0.226, "300 K": 0.229, "400 K": 0.232, "500 K": 0.233, "600 K": 0.234}, "vibrational_entropy_at_300_k_j_per_k_and_mole_of_atoms": 48.0, "zero_point_energy_mev_per_atom": 20.1}, "vibrations": {"method": "Our sums over the same harmonic r²SCAN+rVV10 modes and Allen–Feldman diffusivities of our DFT code, with the cells pooled. A participation ratio is 1 where all atoms share a mode's energy equally.", "known_error": "They weren't checked against measurements. In four cells of various glasses, VASP's wavenumbers agreed within about 5 cm⁻¹ (root mean square). So small a cell describes the lowest band poorly, and overstates a localised mode's participation ratio.", "columns": ["per cent of the modes", "their mean diffusivity in mm²/s", "per cent of the conductivity at 300 K", "their mean participation ratio at Γ"], "by_wavenumber_per_cm": {"0 to 20": [4.2, 0.397, 16.1, 0.43], "20 to 40": [12.5, 0.253, 30.1, 0.48], "40 to 60": [15.1, 0.172, 24.7, 0.46], "60 to 80": [14.2, 0.117, 15.7, 0.42], "80 to 100": [10.5, 0.07, 6.9, 0.31], "100 to 120": [6.1, 0.03, 1.7, 0.17], "120 to 140": [5.0, 0.023, 1.1, 0.12], "140 to 160": [5.4, 0.018, 0.9, 0.09], "160 to 180": [6.4, 0.016, 1.0, 0.1], "180 to 200": [7.1, 0.017, 1.1, 0.1], "200 to 220": [5.2, 0.011, 0.5, 0.08], "220 to 240": [3.6, 0.003, 0.1, 0.05], "240 to 260": [3.5, 0.003, 0.1, 0.05], "260 to 280": [1.1, 0.001, 0.0, 0.04], "280 to 300": [0.1, 0.0, 0.0, 0.03]}}, "run_times": ["r²SCAN+rVV10 relaxation, perturbation theory and Allen–Feldman sums in our DFT code, 6 runs (98 to 102 atoms): 1,197 to 6,281 s each on 16 vCPUs (AMD EPYC)."]}